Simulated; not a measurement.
{"property": "capture of carriers at a defect's level", "host": "α-quartz SiO₂", "formula": "SiO2", "space_group": "P3_221", "defect": "Sn on a site of Si next to an interstitial O", "symbol": "Sn_Si–O_i", "level": "(+1/0)", "method": "Every value is calculated by DFT, and not measured, in our plane-wave PAW DFT code. Each is under its method's name: the screened hybrid HSE06; DD-r²SCAN, which is r²SCAN with a share of 1/ε∞ = 0.417 of unscreened exact exchange; the middle-range hybrid HISS; or plain r²SCAN, whose gap is too narrow. The cell has 144 sites, on r²SCAN's lattice, with one mean-value k-point and smooth cutoffs centred on 510 eV (HSE06 and HISS) and 540 eV (DD-r²SCAN and r²SCAN). Each charge's start came from a search of many sites, shapes and spins in r²SCAN and HSE06, on an earlier build. HSE06 relaxed those starts. To find two states that a downhill path joins, one charge's structure is then given the other charge and relaxed. Each method relaxed both states at those spins, and followed each along the line through the minima, with closed shells kept unpolarised. Lower electronic states were searched for at both minima's structures, and not at the other points. The points take a looser SCF tolerance than the default, which moved a test's energy by under 0.2 meV. Where the carrier leaves its orbital on the defect, the difference of the two curves is extended as a straight line. Levels have Kumagai and Oba's correction (Phys. Rev. B 89, 195205), and count from that method's own band edges. The ions beyond the cell are added, as a second vibration that a point charge displaces, to the relaxation energies, Huang–Rhys factors, light, barriers and cross-sections. Cross-sections follow Alkauskas, Yan and Van de Walle (Phys. Rev. B 90, 075202), on each method's anharmonic curves. All take HSE06's electron–phonon coupling with the bands within 26 meV of the edge, uncorrected for the cell's charge, and a point charge's Sommerfeld factor at HSE06's harmonic mean mass. That analysis is by our own code. There is no spin–orbit coupling, dispersion term, vibrational entropy or narrowing of the gap by vibrations.", "lab_check": {"result": "This kind missed most of the marks that were set before it was compared with measurements. Only its levels passed. The figures are HSE06's, mostly for Si, Ge and GaN, and no gate oxide or silicon nitride was checked.", "levels": "Passed in HSE06 and DD-r²SCAN, and missed in the other two. 55 of 57 were found, and missed by 0.13 eV on average (10% of the gap), and by up to 0.67. DD-r²SCAN's missed by 0.13, HISS's by 0.18 and r²SCAN's by 0.28. Differences within a host missed by 0.14 eV, which is 90% of their mean size, though those over 0.2 eV had the right sign in 93% of pairs. The only three in oxides (Ga₂O₃ and ZnO) were all about 0.4 eV too shallow (34 to 71% of their depth). HSE06's gaps of GaN and AlN are 8% too narrow, and the other hybrids' 5 to 16% too wide. Oxides' gaps may be further off.", "relaxation_energies": "Missed. 20 were too large by 0.17 eV on average (53% of the measured mean), as an offset and not a factor, and the other hybrids' were larger still. In GaN about 0.07 eV of that comes from how the measured ones are defined. Changes within a host were good to 28%, and those over 0.1 eV had the right sign in 96% of pairs. Ten phonon energies were 37% too low, largely as they leave out the ions beyond the cell.", "light": "Missed. All 16 energies were too low, by 0.45 eV on average (17%; DD-r²SCAN's missed by 12% and HISS's by 11%) and by up to 1.3 in ZnO, though changes over 0.2 eV within a host all had the right sign. Ten widths in GaN were within 11% on average, but their order was unreliable.", "cross_sections": "Missed badly. 30 of 44 got a value. The 16 that release under three times their relaxation energy were off by a median factor of 10, and by up to 10⁵. The other 14 were off by a median factor of about 6,000, and by up to 10¹⁰ or more, nearly all too low, as were all 7 at attractive centres.", "barriers": "Missed. The cross-sections' own had a value for only 11, which missed by 0.02 eV on average, or as much as their size. Of the 16 classical barriers on the curves, 8 were under 0.1 eV, and the rest were 0.12 to 2.3 eV. So a high barrier or a small cross-section here doesn't show that the real capture is slow."}, "known_error": "A random sample, of 69 levels of 25 defects, was repeated in HSE06 in a cell about twice as large, at one k-point. In gaps over 2 eV the levels moved by 0.3% of the gap on average, the relaxation energies by 1.5% of their mean and the barriers by 5% of theirs. In narrower gaps those were 1.3%, 7% and 27%, the last mostly in a few cases. Cross-sections typically moved under twofold, but at worst by over 10⁵ (in Ge). By the later, fuller set of those repeats, about one in nine distances between the minima, and one in seven Huang–Rhys factors, moved by 10% or more. Searching 26 crossings in all coordinates changed their barriers by about 20% of their mean, and lowered 5 by over 0.1 eV. In a small cell, VASP's HSE06 repeated 172 sums of the two relaxation energies to 0.3% of their mean in the wider gaps, and to 0.5% in the narrower. In one more it ended in another electronic state, and was 55% higher. A barrier that rests on an extended curve is rough. Searching 61 defects again, with three times the random moves, found a lower state at 7 of their 183 stable charges (4%).", "definitions": "Q is the mass-weighted distance along the straight line from the higher charge's minimum (x = 0) to the lower's (x = 1). A charge's relaxation energy is its energy at the other's structure above its own minimum. Its phonon energy is from the cell's curvature along Q about that minimum, and its Huang–Rhys factor counts the phonons in its relaxation. A barrier on the curves is the least classical energy at which the two states meet, with the carrier at its band's edge. Tunnelling or a crossing off the line can make a real activation energy far lower, and a repulsive centre's field adds to it. Marcus's is (released − λ)²/4λ, for the mean relaxation energy λ, where the two are within twofold. A capture is inverted if it releases more than the final charge's relaxation energy. Light's energies are vertical ones, between the level and that band's edge. They're given where they lie in the gap and both charges keep the carrier on the defect, and don't show that it glows. A width is at half height, for a Gaussian. It takes one vibration along the line for all those in the cell, and so is narrower than they would give wherever soft and stiff ones both take part. A cross-section is for direct capture by many phonons alone, into one final structure, and is the coefficient over √(3kT/m), with the density-of-states mass. It leaves out capture through excited or hydrogen-like states, other vibrations, Auger capture and light, so a real one can be far larger. The carrier is taken to be in its band, though many oxides trap holes by themselves. A host's atom between the sites, with an empty site beside it, has sometimes just swung aside by about 1 Å, with its bonds whole. A small v is a vacancy.", "notes_with_values_in_HSE06_unless_they_name_another_method": ["Some of these results are doubtful; see the notes after them."], "band_gap_eV": {"HSE06": 7.82, "DD-r²SCAN": 10.58, "HISS": 8.97, "r²SCAN": 6.61}, "level_above_valence_band_eV": {"HSE06": 1.85, "DD-r²SCAN": 3.54, "HISS": 2.47, "r²SCAN": 0.98}, "distance_between_the_minima_u½Å": {"HSE06": 9.98, "DD-r²SCAN": 10.89, "HISS": 10.4, "r²SCAN": 9.8}, "longest_move_of_an_atom_Å": {"HSE06": 0.94, "DD-r²SCAN": 1.05, "HISS": 1.0, "r²SCAN": 0.91}, "part_of_each_relaxation_energy_from_ions_beyond_the_cell_eV": 0.33, "states": [{"charge": 1, "net_spin_μB": 1, "structure_in_HSE06": "One Sn lies between the sites, with 5 O at 1.88 to 2.24 Å. One O lies 0.95 Å from a 2-fold site of O, with 1 O at 1.30 Å and 1 Sn at 2.20 Å. A 4-fold site of Si is empty, 1.19 Å from the Sn and 1.18 Å from the O. Those two atoms are 2.20 Å apart.", "relaxation_is_a_rough_one_from_an_extended_curve_in": "HSE06", "relaxation_energy_eV": {"HSE06": 2.09, "DD-r²SCAN": 2.37, "HISS": 2.29, "r²SCAN": 1.46}, "phonon_energy_meV": {"HSE06": 18, "DD-r²SCAN": 19, "HISS": 19, "r²SCAN": 18}, "Huang_Rhys_factor": {"HSE06": 99.0, "DD-r²SCAN": 110.0, "HISS": 110.0, "r²SCAN": 65.0}}, {"charge": 0, "net_spin_μB": 0, "structure_in_HSE06": "One Sn lies 0.46 Å from a 4-fold site of Si, with 4 O at 1.89 to 1.96 Å. One O lies 0.99 Å from a 2-fold site of O, with 1 O at 1.44 Å and 1 Sn at 1.96 Å. Those two atoms are 1.96 Å apart.", "relaxation_energy_eV": {"HSE06": 2.32, "DD-r²SCAN": 2.48, "HISS": 2.44, "r²SCAN": 2.18}, "phonon_energy_meV": {"HSE06": 18, "DD-r²SCAN": 20, "HISS": 19, "r²SCAN": 17}, "Huang_Rhys_factor": {"HSE06": 110.0, "DD-r²SCAN": 110.0, "HISS": 110.0, "r²SCAN": 110.0}}], "electron_capture": {"reaction": "Sn_Si–O_i(+1) + e⁻ → Sn_Si–O_i(0)", "centre": "attractive", "energy_released_eV": {"HSE06": 5.97, "DD-r²SCAN": 7.04, "HISS": 6.5, "r²SCAN": 5.63}, "barrier_on_the_curves_eV": {"HSE06": "over 2.5", "DD-r²SCAN": "over 2.5", "HISS": "over 2.5", "r²SCAN": "over 2.5"}, "Marcus's_barrier_eV": {"HSE06": 1.6, "DD-r²SCAN": 2.19, "HISS": 1.81, "r²SCAN": 1.99}, "emitted_light_eV": {"HSE06": 3.65, "DD-r²SCAN": 4.56, "HISS": 4.07, "r²SCAN": 3.45}, "its_width_at_0_K_eV": {"HSE06": 0.53, "DD-r²SCAN": 0.51, "HISS": 0.52, "r²SCAN": 0.54}, "absorbed_light_that_frees_the_carrier_eV": {"DD-r²SCAN": 9.42, "HISS": 8.8}, "doubts_on_the_cross_section": "An attractive centre often captures much faster through its hydrogen-like states.", "direct_multiphonon_cross_section_at_300_K_cm²": {"HSE06": "under 1e-24", "DD-r²SCAN": "under 1e-24", "HISS": "under 1e-24", "r²SCAN": "under 1e-24"}, "in_HSE06": {"coupling_eV_per_u½Å": 0.027, "coupling_taken_at": "Sn_Si–O_i(+1)", "Sommerfeld_factor_at_300_K": 25.0}}, "hole_capture": {"reaction": "Sn_Si–O_i(0) + h⁺ → Sn_Si–O_i(+1)", "centre": "neutral", "energy_released_eV": {"HSE06": 1.85, "DD-r²SCAN": 3.54, "HISS": 2.47, "r²SCAN": 0.98}, "barrier_rests_on_an_extended_curve_in": "HSE06, HISS and r²SCAN", "barrier_on_the_curves_eV": {"HSE06": 0.01, "HISS": 0.01}, "Marcus's_barrier_eV": {"HSE06": 0.01, "DD-r²SCAN": 0.13, "HISS": 0.0, "r²SCAN": 0.1}, "emitted_light_eV": {"DD-r²SCAN": 1.16, "HISS": 0.18}, "its_width_at_0_K_eV": {"DD-r²SCAN": 0.56}, "absorbed_light_that_frees_the_carrier_eV": {"HSE06": 4.17, "DD-r²SCAN": 6.02, "HISS": 4.91, "r²SCAN": 3.16}, "no_cross_section": "No usable electron–phonon coupling was obtained."}, "agreement_between_methods": {"the_level_lies": {"in the gap's lower half": "HSE06, DD-r²SCAN, HISS and r²SCAN"}, "the_lower_barrier_on_the_curves_is": {"the hole's": "HSE06, DD-r²SCAN, HISS and r²SCAN"}, "the_electron's_capture_is": {"inverted": "HSE06, DD-r²SCAN, HISS and r²SCAN"}, "the_hole's_capture_is": {"not inverted": "HSE06 and r²SCAN", "inverted": "DD-r²SCAN and HISS"}, "range_of_λ_among_the_hybrids_as_percent_of_its_mean": 9}, "atoms_in_HSE06": {"orbital_that_takes_the_carrier": "By Löwdin's projections at x = 0.5 and one k-point, which can make like atoms differ, it has 50% on O1 (mostly p) and 41% on O2 (mostly p), and 0% on the half of the atoms that is furthest from the defect.", "bonds_and_near_distances_that_change_most_Å_from_+1_to_0": ["O6–Sn1 2.243 → 3.077", "Sn1–O1 2.199 → 1.956", "O2–O1 1.304 → 1.444", "Si1–O2 1.740 → 1.645", "Si3–O6 1.704 → 1.625", "Si2–O6 1.705 → 1.630"], "columns": "atom | place at x = 0, in Å from the defect's middle | move to x = 1, in Å | moments at x = 0 and 1, in μB | Bader charges likewise", "nearest_atoms": ["Sn1 | -0.20 0.80 0.74 | 0.03 -0.49 -0.54 | 0.01 0.00 | 2.61 2.59", "O1 | 0.44 -0.64 -0.79 | -0.41 0.22 -0.81 | 0.55 0.00 | -0.30 -0.65", "O2 | -0.34 -1.60 -1.19 | -0.16 -0.16 -0.29 | 0.39 0.00 | -0.52 -0.86", "O3 | -1.29 -0.59 1.46 | 0.04 -0.14 -0.07 | 0.00 0.00 | -1.45 -1.46", "O4 | -0.71 1.88 -0.71 | -0.27 0.02 0.26 | 0.00 0.00 | -1.47 -1.48", "O5 | 1.65 0.66 1.07 | -0.06 -0.20 -0.18 | 0.01 0.00 | -1.44 -1.47", "O6 | -0.83 2.32 2.27 | 0.07 0.09 0.10 | 0.00 0.00 | -1.62 -1.67", "Si1 | 0.87 -2.65 -1.87 | -0.04 0.00 0.02 | 0.02 0.00 | 3.33 3.33", "Si2 | -0.31 3.87 1.76 | 0.03 0.00 0.02 | 0.00 0.00 | 3.34 3.35", "Si3 | -1.74 1.83 3.62 | 0.08 0.04 -0.02 | 0.00 0.00 | 3.34 3.35"]}, "curves_in_HSE06": {"columns": "x | Q in u½Å | the cell's energy in eV above its own minimum, of Sn_Si–O_i(+1) | of Sn_Si–O_i(0). Brackets mark a point that the curve leaves out, as one charge's electrons are changing their state there or before it, and a dash one that wasn't obtained.", "points": ["-0.59 | -5.89 | 2.662 | 5.849", "-0.47 | -4.68 | 1.451 | 4.468", "-0.34 | -3.37 | 0.645 | 3.442", "-0.21 | -2.13 | 0.222 | 2.767", "0.00 | 0.00 | 0.000 | 1.991", "0.12 | 1.25 | 0.052 | 1.645", "0.25 | 2.49 | 0.181 | 1.328", "0.38 | 3.74 | 0.358 | 1.021", "0.50 | 4.99 | 0.568 | 0.723", "0.62 | 6.24 | 0.807 | 0.448", "0.75 | 7.48 | 1.078 | 0.218", "0.88 | 8.73 | 1.385 | 0.059", "1.00 | 9.98 | (1.713) | 0.000", "1.20 | 11.94 | (2.223) | 0.170", "1.36 | 13.62 | – | 0.619", "1.54 | 15.36 | – | 1.411", "1.72 | 17.16 | – | 2.606"]}, "host_crystal": {"primitive_cell_Å": ["4.9192 0.0000 0.0000", "-2.4596 4.2602 0.0000", "0.0000 0.0000 5.4160"], "supercell_matrix": [[-2, 1, 0], [-2, -3, 0], [2, 1, 2]], "nearest_image_Å": 13, "means_over_directions_in_r²SCAN": {"optical_permittivity": 2.4, "static_permittivity": 4.5, "mean_longitudinal_optical_phonon_meV": 124}, "masses_of_one_band_and_valley_in_HSE06": {"electron": {"density_of_states": 0.49, "harmonic_mean": 0.49}, "hole": {"density_of_states": 4.2, "harmonic_mean": 3.0}}}, "notes_on_the_results": {"notes_with_values_in_HSE06_unless_they_name_another_method": ["In Sn_Si–O_i(+1), Sn has left its site.", "This Sn_Si–O_i(0) lies 0.11 eV above the lowest that was found at that charge, and so is metastable. The level between the two charges' lowest states is at 1.74 eV from the valence band's edge.", "In HSE06, DD-r²SCAN, HISS and r²SCAN an atom moves by over 0.6 Å, so one straight vibration describes the change only roughly.", "In r²SCAN the relaxation energy of Sn_Si–O_i(+1) is from a calculated point that the curves leave out, where the carrier has partly spread. The extended curve passes above it, at 1.82 eV, since the spreading lowers that point and the extension can overshoot, so the hole's barrier is rough.", "A level that involves a strongly relaxed state can depend on the cell. "]}, "run_times": ["HSE06 relaxation and search for lower electronic states in our DFT code, 4 runs (145 atoms): 20 to 30 s each on one H100.", "HSE06 in our DFT code: both charges' relaxations, the points of both curves, and the searches for lower electronic states (145 atoms): 192 s on one H100.", "HSE06 relaxation of the perfect supercell, and band edges in the primitive cell, in our DFT code (144 atoms): 15 s on one H200.", "HSE06 electron–phonon couplings with the band edges in our DFT code (145 atoms): 114 s on one H100.", "DD-r²SCAN in our DFT code: both charges' relaxations, the points of both curves, and the searches for lower electronic states (145 atoms): 257 s on one H100.", "DD-r²SCAN relaxation of the perfect supercell, and band edges in the primitive cell, in our DFT code (144 atoms): 14 s on one H200.", "HISS in our DFT code: both charges' relaxations, the points of both curves, and the searches for lower electronic states (145 atoms): 247 s on one H100.", "HISS relaxation of the perfect supercell, and band edges in the primitive cell, in our DFT code (144 atoms): 24 s on one H200.", "r²SCAN in our DFT code: both charges' relaxations, the points of both curves, and the searches for lower electronic states (145 atoms): 655 s on 32 vCPUs (AMD EPYC 9755).", "r²SCAN relaxation of the perfect supercell, and band edges in the primitive cell, in our DFT code (144 atoms): 10 s on 32 vCPUs (AMD EPYC)."]}